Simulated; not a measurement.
{"formula": "CrCl2", "space_group": "Pnnm", "property": "relaxed structure and ground state", "method": {"name": "r²SCAN", "program": "VASP 6.6.1", "in_general": "The crystal is relaxed with density functional theory in VASP, a plane-wave PAW code, using r²SCAN, a meta-GGA functional, with spin. DFT starts from a learned potential's guess (PET-MAD or PET-OMat) where that lies near the starting structure, and from the starting structure too where the guess goes far. A few collinear magnetic orders are tried wherever a moment survives, and the relaxation keeps the starting symmetry unless such an order lowers it. All this is at 0 K, for perfectly ordered crystals, without zero-point energy, spin–orbit coupling, a Hubbard U or long-range dispersion forces. VASP gives the energies, forces and stresses, and our own optimiser moves the atoms and the cell, with the stress corrected for the finite cutoff."}, "values": {"volume_Å3_per_atom": 23.17, "density_g_per_cm3": 2.94, "formation_energy_eV_per_atom": -1.404, "cohesive_energy_eV_per_atom": 3.41, "band_gap_eV": 1.53, "least_direct_gap_eV": 1.57, "magnetic_order": "antiferromagnetic", "net_spin_moment_μB_per_formula_unit": 0.0, "largest_atomic_spin_moment_μB": 3.4}, "structure": {"cell": {"a": 6.031, "b": 6.687, "c": 3.447}, "sites": [["Cr", "2a", 0, 0, 0], ["Cl", "4g", 0.2771, 0.3593, 0]], "relaxed_in": "r²SCAN", "starting_structure": "a measured one from the Crystallography Open Database", "before_relaxation": {"space_group": "Pnnm", "cell": {"a": 5.957, "b": 6.621, "c": 3.48}, "sites": [["Cr", "2a", 0, 0, 0], ["Cl", "4g", 0.27, 0.359, 0]]}}, "measured": ["Measured at an unlisted temperature: a = 5.957 Å, b = 6.621 Å and c = 3.480 Å (Tracy et al., Acta Crystallographica 14, 927, 1961; COD 2310476). The relaxed volume is 1.3% larger. In the measured cell, the relaxed fractional coordinates put every atom within 0.05 Å of its measured place."], "notes_on_the_results": {"notes": ["Relaxed CrCl₂: space group Pnnm, 6 atoms in the primitive cell, 23.17 Å³ per atom, 2.94 g/cm³", "Neighbours: Cr has 6 Cl (4 at 2.38 and 2 at 2.93 Å) [CrCl₆ octahedron, uneven bonds]. Cl has 3 Cr (2 at 2.38 and 1 at 2.93 Å, the nearest two 93° apart). The shortest Cr–Cr distance is 3.45 Å.", "Formation energy: −1.404 eV per atom, from antiferromagnetic bcc Cr (space group Im-3m) and Cl₂ molecules.", "Cohesive energy: 3.41 eV per atom, from free atoms. The elements' own are Cr 3.47, Cl 1.28. These all leave out spin–orbit coupling, which usually lowers a free atom's energy more than a bound one's, and so would probably lower the crystal's cohesive energy by up to about 0.02 eV per atom.", "Magnetism: antiferromagnetic, with no net moment. Spins are opposed in all of the Cr–Cr pairs at 3.45 Å and in half at 4.82 Å. The spins form (111) layers 1.4 Å apart, two up and two down. The moments within atomic spheres, whose radii are about 0.4 of each atom's shortest bond and so grow with it, are Cr ±3.40 μB.", "This is the lowest state found from 12 collinear starts. On the structure relaxed from parallel spins, rougher runs with fewer k-points give the states these energies in meV per Cr, by the share of Cr–Cr pairs that are opposed: all at 3.49 Å, half at 4.82 Å, none at 6.04 Å and none at 6.65 Å, −8.6; this order (all at 3.49 Å, half at 4.82 Å, all at 6.04 Å and all at 6.65 Å), −8.6; all at 3.49 Å, half at 4.82 Å, half at 6.04 Å and all at 6.65 Å, −8.4; all at 3.49 Å, half at 4.82 Å, half at 6.04 Å and none at 6.65 Å, −8.2; parallel, 0. With each relaxed and with the full k-points, this state lies 9.3 meV per Cr below parallel spins. The list leaves out further states, from −8.1 up.", "Band gap (r²SCAN): 1.53 eV, indirect. The least direct gap is 1.57 eV. That is in the zone of the magnetic cell, which is twice as large as the crystal's primitive cell and folds its bands."]}, "run_times": {"this_calculation": ["VASP, r²SCAN single point, 15 runs (spin-polarised, light settings): from 40 s (6 atoms, 45 k-points) to 7.8 min (24 atoms, 10 k-points) on 4 vCPUs (AMD EPYC), summing to 32 min.", "VASP, r²SCAN single point, 2 runs (24 atoms, spin-polarised, light settings): 4.5 min (15 k-points) and 8.4 min (12 k-points) on 16 vCPUs.", "The learned potential PET-OMat, finite-difference Hessian to precondition DFT's relaxation, 6 runs: from 6 s (12 atoms) to 11 s (6 atoms) on 4 vCPUs (AMD EPYC), summing to 49 s.", "VASP, r²SCAN relaxation (6 atoms, 32 k-points, spin-polarised, 6 steps): 15 min on 4 vCPUs (AMD EPYC).", "VASP, r²SCAN relaxation, 6 runs (spin-polarised): from 4.6 min (6 atoms, 144 k-points, 3 steps) to 17 min (12 atoms, 96 k-points, 3 steps) on 16 vCPUs, summing to 64 min.", "VASP, r²SCAN single point with band energies (12 atoms, 96 k-points, bands at 86 k-points, spin-polarised): 15 min on 16 vCPUs (AMD EPYC).", "Together these used 28 vCPU-hours."]}}